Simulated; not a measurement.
{"series": "The hops that limit the travel of guests between the sites in zinc-blende ZnTe, at the charge -2", "what_changes": "the guest", "about": "These values are gathered from the members' own records, and the series may have further members that aren't given here. A pair of members is compared in the methods that have both. The methods disagree on it if two put it in opposite orders, each by more than any stated margin, and it's otherwise too close to tell if one is within that margin. Signs are counted likewise. A percentage is null where the mean size is within the margin. Agreement between methods doesn't show that they're right.", "quantities": [{"quantity": "the migration volume, in Å³", "methods_and_checks": ["Plane-wave PAW DFT, from supercells' stresses, with each method on its own lattice. This kind missed its check against measurements. The main methods missed five measured migration volumes, all small, by 93% of their mean size on average. Only one was in a host with a gap, germanium, where r²SCAN has the right sign but over twice the size. No saddle's anisotropy was checked. A migration volume can depend on the supercell's size, mostly in oxides and Ge. In r²SCAN a larger supercell changed 13 of 77 migration volumes by over 10% and 0.5 Å³, with a median of 19% among those. Ten of them were among the 32 in oxides, and two among the five in Ge."], "members": [{"member": "an interstitial C", "note": "The atom that moves most is Zn.", "r²SCAN": 5.5, "HSE06": 7.0, "PBEsol": 6.5}, {"member": "an interstitial O", "r²SCAN": -13.2, "HSE06": -13.6, "PBEsol": -12.2}, {"member": "an interstitial S", "r²SCAN": -14.1, "HSE06": -15.0, "PBEsol": -15.7}], "agreement": {"margin": 0.7, "all methods": {"on_each_member's_sign": {"agree": 3, "disagree": 0}, "on_each_pair's_order": {"agree": 3, "disagree": 0}}, "HSE06 against r²SCAN": {"on_each_member's_sign": {"agree": 3, "disagree": 0}, "on_each_pair's_order": {"agree": 3, "disagree": 0}, "mean_difference": 0.0667, "mean_absolute_difference_as_percent_of_the_mean_size": 8.5, "mean_absolute_difference_in_changes_between_members_as_percent_of_their_mean_size": 12.2}, "PBEsol against r²SCAN": {"on_each_member's_sign": {"agree": 3, "disagree": 0}, "on_each_pair's_order": {"agree": 3, "disagree": 0}, "mean_difference": 0.133, "mean_absolute_difference_as_percent_of_the_mean_size": 11.0, "mean_absolute_difference_in_changes_between_members_as_percent_of_their_mean_size": 13.3}}}]}